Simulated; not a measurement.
{"material": "amorphous Si₁₁Se₈₁Te₈", "family": "infrared chalcogenide glasses", "design": {"base": "Se", "second": "Te", "second_percent": 8, "third": "Si", "third_percent": 11, "fourth": null, "fourth_percent": 0}, "nominal_atomic_percent": {"Se": 81.0, "Si": 11.0, "Te": 8.0}, "method": "One cell of this glass, which learned potentials quenched from the melt and DFT then relaxed. One cell's values scatter about the glass's. The melts were cooled under a load, which was chosen to bring six trial glasses near their measured densities. So fast a quench leaves more disorder than a real glass has, and the composition may really crystallise or unmix. VASP then calculated the cells in r²SCAN+rVV10 at one k-point, without spin. A cell counts as relaxed if no force is over 0.15 eV/Å. A learned potential proposes how the ions follow a strain or a field, and directions in which it slides are pinned. That can leave one cell's modulus a fifth too high. The moduli are Voigt's averages, an upper bound. Neighbours are counted within 0.4 Å of the sum of their covalent radii but not across four-membered rings, and their means are over the atoms. The mean bond length averages each kind of bond's median. The formation energy is from the elements' crystals and molecules, whose runs had their own cutoff and k-meshes, with no correction. The electrons' responses are plain r²SCAN's. The spectrum is of independent electrons on a finer mesh, with the empty bands raised by HSE06's shift. Tauc's line is fitted where α is 100,000 to 400,000 per cm. The index is at 1550 nm, from that spectrum alone. The index leaves out the defects' absorption, below the Tauc gap or under 0.25 eV in r²SCAN. A nearly gapless cell's index can be a fifth from the others'.", "check_against_measurements": {"summary": "Against measurements on chalcogenide films and glasses, this method's mean error, and its root-mean-square error in a change, were: density 3% low and 4% (32 cases, and 1 with no value); Young's modulus 14% low and 20% (32 cases); index 7% high and 11% (18 cases); dielectric constant κ 4% high and 24% (8 cases, and 2 with no value); Tauc gap 22% low and 29% (27 cases). Over amorphous materials of all sorts, they were 1% high and 2% for 50 bond lengths, and 1% high and 13% for 53 coordination numbers. Between like materials the Tauc gap did no better than predicting no change. There were too few cases to judge dielectric constant κ. No formation energy or thermal conductivity was compared.", "properties": {"density": {"bar": "met", "least_change_taken_as_resolved": "10%"}, "Young's modulus": {"bar": "missed, with an error in a change of 20%, against a bar of 13% and 44% for predicting no change", "least_change_taken_as_resolved": "22%"}, "refractive index": {"bar": "missed, with an error in a change of 11%, against a bar of 3.5% and 22% for predicting no change", "least_change_taken_as_resolved": "13%"}, "mean bond length": {"bar": "missed, with an error in a change of 2.7% among films, against a bar of 2% and 22% for predicting no change", "least_change_taken_as_resolved": "4%"}, "mean coordination number": {"bar": "missed, with an error in a change of 13% (15% among films), against a bar of 10% and 69% for predicting no change", "least_change_taken_as_resolved": "17%"}}, "failed": {"Tauc gap, between like materials": "an error in a change of 29%, against a bar of 9% and 24% for predicting no change"}}, "atoms_in_the_cell": {"Se": 81, "Si": 11, "Te": 8}, "density_g_per_cm3": 4.142, "youngs_modulus_gpa": 11.38, "mean_coordination": 2.24, "mean_bond_length_angstrom": 2.374, "formation_energy_ev_per_atom": -0.058, "static_dielectric_constant": 9.83, "refractive_index": 2.688, "tauc_gap_ev": 1.226, "bulk_modulus_gpa": 11.031, "shear_modulus_gpa": 4.285, "electronic_dielectric_constant": 7.122, "hse06_gap_between_levels_at_gamma_ev": 1.341, "failures": [], "structure_from_the_learned_potential": {"cubic_cell_side_angstrom": 14.593, "positions_angstrom": {"Se": [[6.444, 3.467, 5.987], [10.814, 8.99, 3.956], [12.292, 13.972, 0.575], [2.766, 4.565, 14.046], [6.032, 8.451, 8.735], [9.145, 1.649, 4.286], [9.432, 0.207, 7.845], [13.126, 2.928, 10.219], [3.344, 2.406, 4.45], [1.266, 1.393, 11.904], [11.052, 1.785, 10.863], [10.902, 0.051, 4.3], [4.044, 2.833, 8.35], [7.736, 6.075, 11.528], [1.099, 6.102, 11.251], [10.882, 12.563, 10.132], [11.487, 9.069, 0.495], [7.503, 13.893, 0.147], [9.178, 11.654, 6.277], [4.112, 14.134, 6.141], [1.111, 0.328, 1.182], [4.866, 12.649, 4.44], [10.184, 5.834, 0.281], [0.049, 12.336, 10.879], [1.711, 2.256, 8.001], [1.278, 11.981, 4.687], [8.734, 4.393, 10.258], [10.732, 12.537, 1.552], [8.617, 0.403, 11.697], [5.604, 8.821, 11.094], [7.085, 13.314, 3.886], [9.127, 10.705, 4.143], [8.718, 5.366, 8.076], [1.136, 12.451, 7.02], [9.451, 9.367, 10.325], [6.663, 3.083, 13.442], [0.63, 2.633, 1.003], [14.588, 1.256, 5.024], [4.042, 0.732, 14.444], [2.247, 6.674, 2.873], [6.504, 5.387, 7.435], [4.652, 4.345, 4.739], [0.494, 4.721, 5.152], [0.575, 9.146, 8.79], [13.123, 0.375, 8.16], [11.64, 8.587, 9.636], [6.741, 1.082, 10.374], [6.533, 2.084, 2.415], [12.465, 12.244, 11.833], [2.757, 6.352, 7.852], [3.379, 12.519, 7.67], [13.396, 7.184, 2.564], [3.73, 9.173, 5.876], [6.615, 9.318, 1.564], [5.058, 12.599, 11.295], [13.98, 13.783, 2.256], [6.116, 13.646, 9.472], [0.6, 6.106, 1.354], [11.693, 3.512, 6.281], [4.743, 8.857, 0.188], [1.079, 13.681, 12.48], [10.761, 7.756, 5.94], [6.054, 9.312, 5.356], [4.265, 3.393, 10.532], [13.93, 10.144, 0.304], [3.897, 5.848, 10.767], [4.15, 14.004, 1.92], [13.349, 6.545, 11.827], [2.753, 9.581, 9.68], [12.627, 12.998, 6.898], [3.72, 10.813, 14.036], [13.844, 5.749, 7.999], [10.61, 3.795, 13.544], [9.289, 5.36, 4.122], [4.155, 4.335, 1.328], [9.998, 1.944, 0.221], [12.267, 3.322, 2.826], [6.397, 7.96, 3.499], [4.442, 5.979, 13.008], [2.116, 9.073, 2.421], [10.276, 10.944, 14.464]], "Si": [[0.907, 6.9, 9.092], [10.537, 3.466, 4.316], [3.844, 8.412, 8.035], [13.415, 3.201, 4.794], [10.496, 13.55, 6.259], [8.058, 1.297, 13.758], [1.528, 2.764, 5.788], [6.36, 14.455, 2.043], [14.415, 9.22, 2.342], [11.194, 0.087, 9.329], [5.262, 2.5, 0.572]], "Te": [[12.159, 9.442, 7.349], [12.151, 5.371, 9.917], [14.089, 2.664, 13.24], [6.829, 10.881, 11.885], [9.489, 7.761, 12.339], [13.619, 10.667, 4.31], [1.69, 11.612, 0.853], [8.279, 5.202, 1.753]]}}, "structure_relaxed_by_dft": {"cubic_cell_side_angstrom": 14.577, "positions_angstrom": {"Se": [[6.249, 3.481, 5.776], [10.933, 9.143, 4.282], [10.703, 13.396, 1.135], [3.093, 4.779, 13.769], [6.066, 8.562, 8.259], [8.952, 1.637, 4.747], [9.336, 0.048, 8.407], [13.061, 3.201, 10.243], [3.149, 2.408, 4.248], [1.409, 1.556, 11.544], [11.026, 2.072, 11.014], [10.716, 0.041, 4.835], [4.003, 2.863, 8.129], [7.983, 5.097, 10.955], [1.263, 6.368, 11.277], [11.117, 12.794, 10.909], [11.414, 8.97, 13.22], [7.383, 13.942, 0.075], [9.036, 11.576, 6.786], [4.354, 14.149, 6.143], [14.504, 13.875, 0.834], [4.539, 12.757, 4.242], [10.361, 5.727, 0.475], [0.155, 12.453, 11.431], [1.722, 2.13, 7.886], [1.225, 12.489, 4.683], [9.172, 4.288, 9.156], [10.045, 11.113, 1.41], [8.593, 0.554, 11.736], [6.018, 8.877, 10.65], [6.805, 12.964, 3.553], [9.044, 10.564, 4.67], [8.573, 5.812, 7.409], [1.311, 12.642, 7.028], [9.242, 8.662, 10.17], [6.962, 3.293, 13.694], [0.568, 1.592, 0.853], [14.358, 1.233, 5.074], [4.12, 1.08, 14.237], [2.095, 6.666, 3.23], [6.303, 5.413, 7.206], [4.442, 4.349, 4.518], [0.366, 4.707, 5.27], [0.621, 9.379, 8.766], [13.073, 0.369, 8.408], [11.653, 8.877, 9.938], [6.552, 1.451, 10.814], [6.438, 2.036, 2.561], [12.724, 13.05, 12.588], [2.698, 6.464, 7.806], [3.605, 12.451, 7.58], [13.426, 7.547, 2.336], [3.458, 9.164, 5.678], [6.927, 9.028, 1.697], [5.08, 12.668, 11.421], [12.685, 13.758, 2.323], [5.557, 14.224, 9.723], [0.535, 6.022, 1.62], [11.589, 3.585, 6.533], [5.253, 8.521, 0.119], [1.716, 13.967, 12.32], [11.238, 7.615, 6.009], [5.748, 9.52, 5.15], [4.175, 3.549, 10.294], [0.072, 10.345, 0.171], [4.097, 6.008, 10.498], [3.91, 14.285, 1.633], [13.61, 6.725, 12.046], [2.921, 9.708, 9.605], [12.518, 12.837, 7.402], [4.242, 10.436, 13.784], [13.817, 5.882, 8.183], [10.856, 3.71, 13.752], [9.136, 5.403, 4.248], [4.206, 4.6, 1.247], [10.187, 1.826, 0.397], [12.009, 3.333, 3.057], [6.351, 7.831, 3.627], [4.891, 5.958, 12.67], [2.509, 8.816, 2.317], [9.648, 10.389, 13.817]], "Si": [[0.919, 7.129, 9.11], [10.337, 3.484, 4.621], [3.805, 8.538, 7.862], [13.227, 3.219, 4.97], [10.384, 13.457, 6.77], [8.205, 1.358, 13.871], [1.403, 2.708, 5.716], [6.181, 14.436, 1.945], [0.266, 9.364, 2.228], [11.23, 0.185, 9.728], [5.355, 2.704, 0.656]], "Te": [[12.319, 9.414, 7.564], [12.146, 5.694, 10.173], [14.266, 2.54, 13.269], [7.108, 11.111, 11.127], [9.597, 7.035, 12.205], [14.043, 10.618, 4.3], [2.34, 11.554, 0.522], [8.381, 4.981, 1.84]]}}, "run_times": ["melt and quench on a learned NEP in LAMMPS, and an anneal on PET-MAD-S 1.6, 6 runs (100 atoms): 1,040 to 2,005 s each on 4 vCPUs (AMD EPYC).", "r²SCAN+rVV10 relaxation in VASP, 6 runs (100 atoms): 556 to 3,634 s each on 16 vCPUs (AMD EPYC).", "r²SCAN response to a field in VASP, 4 runs (100 atoms): 1,322 to 3,243 s each on 16 vCPUs (AMD EPYC, Intel Xeon).", "r²SCAN+rVV10 force constants in VASP, 4 runs (100 atoms): 543 to 1,061 s each on 16 vCPUs (AMD EPYC).", "r²SCAN+rVV10 elastic constants in VASP, 6 runs (100 atoms): 719 to 1,521 s each on 16 vCPUs (AMD EPYC).", "HSE06 levels in VASP, 4 runs (100 atoms): 163 to 266 s each on 16 vCPUs (AMD EPYC).", "r²SCAN optical spectrum in VASP, 4 runs (100 atoms): 504 to 692 s each on 16 vCPUs (AMD EPYC, Intel Xeon)."]}